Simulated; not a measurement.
{"formula": "CaCuBi", "space_group": "P6_3/mmc", "property": "shifts of the vibrations at Γ with pressure", "method": {"name": "harmonic modes at Γ, from force constants by displacements in r²SCAN+rVV10, in cells with 2% less and more volume, with the shape and atoms relaxed", "program": "The DFT code, with our own scripts for the modes and their slopes", "known_error": "In our only test on a metal, Sb, the slope was nearly twice the measured one, while in 14 insulators without moments, half of 62 measured slopes, all under 10 cm⁻¹ per GPa, were met within 0.4."}, "notes": ["A Grüneisen parameter is −d ln ν/d ln V, and a slope is that times the frequency over the bulk modulus, both at zero pressure and 0 K.", "A line whose frequency is imaginary or zero is given no shift.", "In our tests, two codes' Grüneisen parameters differed by up to 0.15 for lines above 170 cm⁻¹, and mostly by up to 0.4 for those from 90 to 150, and none under 90 was compared. For a line near 90 cm⁻¹ that pressure softens fast, they were −5.9 and −4.4.", "A negative frequency is an imaginary one.", "The k-points can move a metal's low modes far: in our tests a denser mesh raised one by half in one metal, and made a large imaginary one real in another.", "The vibrations are calculated without spin–orbit coupling, which can shift them with such heavy atoms."], "caution": "Some of these results are doubtful; see the notes after them.", "values": {"highest_mode_slope_cm-1_per_GPa": null, "highest_mode_gruneisen_parameter": null, "least_gruneisen_parameter_of_modes_from_50_cm-1": null, "modes": [{"frequency_cm-1": -23, "symmetry": "A2u", "allowed_in": "infrared", "gruneisen_parameter": null, "slope_cm-1_per_GPa": null, "kinetic_energy_and_motion": "Cu 76%, Bi 24%"}, {"frequency_cm-1": 54, "symmetry": "E2g", "allowed_in": "Raman", "gruneisen_parameter": null, "slope_cm-1_per_GPa": null, "kinetic_energy_and_motion": "Bi 75%, Cu 25%"}, {"frequency_cm-1": 55, "symmetry": "B1g", "allowed_in": "neither Raman nor infrared", "gruneisen_parameter": null, "slope_cm-1_per_GPa": null, "kinetic_energy_and_motion": "Cu 87%"}, {"frequency_cm-1": 69, "symmetry": "B1g", "allowed_in": "neither Raman nor infrared", "gruneisen_parameter": null, "slope_cm-1_per_GPa": null, "kinetic_energy_and_motion": "Bi 87%"}, {"frequency_cm-1": 133, "symmetry": "E2u", "allowed_in": "neither Raman nor infrared", "gruneisen_parameter": null, "slope_cm-1_per_GPa": null, "kinetic_energy_and_motion": "Ca 100%"}, {"frequency_cm-1": 142, "symmetry": "E1u", "allowed_in": "infrared", "gruneisen_parameter": null, "slope_cm-1_per_GPa": null, "kinetic_energy_and_motion": "Ca 86%"}, {"frequency_cm-1": 147, "symmetry": "A2u", "allowed_in": "infrared", "gruneisen_parameter": null, "slope_cm-1_per_GPa": null, "kinetic_energy_and_motion": "Ca 87%"}, {"frequency_cm-1": 180, "symmetry": "E1u", "allowed_in": "infrared", "gruneisen_parameter": null, "slope_cm-1_per_GPa": null, "kinetic_energy_and_motion": "Cu 73%, Bi 26%; stretches Cu–Bi"}, {"frequency_cm-1": 180, "symmetry": "E2g", "allowed_in": "Raman", "gruneisen_parameter": null, "slope_cm-1_per_GPa": null, "kinetic_energy_and_motion": "Cu 75%, Bi 25%; stretches Cu–Bi"}, {"frequency_cm-1": 217, "symmetry": "B2u", "allowed_in": "neither Raman nor infrared", "gruneisen_parameter": null, "slope_cm-1_per_GPa": null, "kinetic_energy_and_motion": "Ca 100%"}], "bulk_modulus_GPa": 48, "percent_change_of_axes_for_1_percent_of_volume": {"a": 0.18, "c": 0.63}}, "structure": {"cell": {"a": 4.538, "c": 8.198}, "sites": [["Ca", "2a", 0, 0, 0], ["Cu", "2c", "1/3", "2/3", 0.25], ["Bi", "2d", "1/3", "2/3", 0.75]], "relaxed_in": "r²SCAN+rVV10", "starting_structure": "a calculated one from the Materials Project"}, "ground_state": {"method": "r²SCAN+rVV10", "program": "dft", "energy_above_hull_meV_per_atom": 53, "magnetic_order": "none"}, "notes_on_the_results": {"notes": ["If it's really a metal, free electrons largely hide the infrared lines.", "An imaginary frequency means that in r²SCAN+rVV10 the crystal would distort along that vibration. Moving the atoms along the vibration at 23i cm⁻¹ would lower the space group to P6_3mc.", "No shift counts as a value, since the structure is unstable as calculated.", "Its harmonic spectrum, by frozen waves, has a mode of 23i cm⁻¹ at Γ, so the crystal may distort at 0 K, and all of this is for the undistorted structure.", "The remaining notes are on the crystal's structure and ground state.", "The ground state's bands, in r²SCAN+rVV10, touch or overlap only slightly, and that functional can close a real gap.", "Spin–orbit coupling takes the ground state's density of states at the Fermi level from 0.03 to 0.06 per eV per atom."]}, "run_times": {"this_property": ["r²SCAN+rVV10 relaxation in a fixed cell, 5 runs (6 atoms, 726 k-points, 1 step): 5 to 6 s each on 16 vCPUs, summing to 29 s.", "r²SCAN+rVV10 finite-difference Γ-point phonons with their ground state, 3 runs (6 atoms, 726 k-points): 66 s to 2.4 min each on 16 vCPUs, summing to 5.0 min.", "Together these used 87 vCPU-minutes."]}}